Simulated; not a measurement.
{"material": "amorphous Si₆₉P₂₁Sr₁₀ oxide", "family": "silicate glasses and oxynitrides", "design": {"base": "Si", "second": "P", "second_percent": 21, "third": "Sr", "third_percent": 10, "fourth": null, "fourth_percent": 0, "nitrogen": 0}, "nominal_atomic_percent": {"O": 66.72, "P": 6.99, "Si": 22.96, "Sr": 3.33}, "method": "One cell of this glass, which learned potentials quenched from the melt and DFT then relaxed. One cell's values scatter about the glass's. Springs kept the hot anions from pairing. So fast a quench leaves more disorder than a real glass has, and the composition may really crystallise or unmix. VASP then calculated the cells in r²SCAN+rVV10 at one k-point, without spin. A cell counts as relaxed if no force is over 0.15 eV/Å. A learned potential proposes how the ions follow a strain or a field, and directions in which it slides are pinned. That can leave one cell's modulus a fifth too high. The moduli are Voigt's averages, an upper bound. Neighbours are counted within 1.32 times the cation's usual distance to its three nearest anions, and their means are over the cations. The mean bond length averages each kind of bond's median. The formation energy is from the elements' crystals and molecules, whose runs had their own cutoff and k-meshes, with no correction. The electrons' responses are plain r²SCAN's. The spectrum is of independent electrons on a finer mesh, with the empty bands raised by HSE06's shift. Tauc's line is fitted where α is 30,000 to 200,000 per cm, and no gap is given where it ends well below the cells' lowest transitions. The index is at 633 nm, from ε∞ in a finite field, with that spectrum's dispersion.", "check_against_measurements": {"summary": "Against measurements on dense films and bulk glasses of oxides and oxynitrides, this method's mean error, and its root-mean-square error in a change, were: density 1% low and 5% (45 cases); Young's modulus 18% low and 21% (29 cases); index 1% high and 3% (34 cases); dielectric constant κ 3% low and 37% (76 cases); Tauc gap 13% low and 23% (31 cases, and 1 with no value). Over amorphous materials of all sorts, they were 1% high and 2% for 50 bond lengths, and 1% high and 13% for 53 coordination numbers. No formation energy or thermal conductivity was compared.", "properties": {"density": {"bar": "met", "least_change_taken_as_resolved": "12%"}, "Young's modulus": {"bar": "missed, with an error in a change of 21% (23% among films), against a bar of 11% and 64% for predicting no change", "least_change_taken_as_resolved": "26%"}, "refractive index": {"bar": "missed, with an error in a change of 4.1% among films, against a bar of 3.5% and 19% for predicting no change", "least_change_taken_as_resolved": "7%"}, "dielectric constant κ": {"bar": "missed, with an error in a change of 37% (45% among films), against a bar of 15% and 90% for predicting no change", "least_change_taken_as_resolved": "45%"}, "Tauc gap": {"bar": "missed, with an error in a change of 23%, against a bar of 9% and 39% for predicting no change", "least_change_taken_as_resolved": "26%"}, "mean bond length": {"bar": "missed, with an error in a change of 2.7% among films, against a bar of 2% and 22% for predicting no change", "least_change_taken_as_resolved": "4%"}, "mean coordination number": {"bar": "missed, with an error in a change of 13% (15% among films), against a bar of 10% and 69% for predicting no change", "least_change_taken_as_resolved": "17%"}}}, "atoms_in_the_cell": {"O": 69, "P": 8, "Si": 23, "Sr": 3}, "density_g_per_cm3": 2.243, "youngs_modulus_gpa": 47.83, "mean_coordination": 4.206, "mean_bond_length_angstrom": 1.736, "formation_energy_ev_per_atom": -2.798, "static_dielectric_constant": 4.191, "refractive_index": 1.444, "tauc_gap_ev": 7.268, "bulk_modulus_gpa": 26.834, "shear_modulus_gpa": 19.881, "electronic_dielectric_constant": 2.062, "hse06_gap_between_levels_at_gamma_ev": 5.49, "failures": [], "structure_from_the_learned_potential": {"cubic_cell_side_angstrom": 11.858, "positions_angstrom": {"O": [[11.454, 0.265, 0.877], [0.734, 4.905, 1.263], [10.259, 5.664, 10.656], [4.219, 1.819, 7.329], [8.875, 11.477, 7.329], [8.595, 6.327, 2.872], [8.369, 1.693, 9.534], [0.595, 6.807, 10.846], [2.6, 8.532, 10.923], [3.106, 3.742, 1.814], [2.856, 6.056, 0.336], [7.422, 4.611, 4.308], [11.654, 3.048, 9.437], [1.979, 1.428, 1.049], [11.603, 3.039, 2.681], [6.92, 4.568, 1.934], [10.741, 7.744, 9.299], [2.679, 6.134, 9.533], [2.227, 11.772, 3.344], [5.619, 4.571, 11.535], [10.009, 9.819, 5.081], [5.261, 10.949, 6.517], [7.819, 3.172, 11.628], [6.094, 1.875, 5.634], [3.407, 9.38, 5.77], [11.611, 10.788, 3.027], [9.325, 10.629, 1.685], [6.161, 6.556, 3.306], [3.93, 3.87, 9.613], [7.984, 5.89, 0.021], [4.637, 10.979, 3.927], [7.885, 4.241, 9.352], [11.424, 3.643, 7.031], [6.095, 2.501, 9.927], [11.763, 5.635, 8.714], [1.216, 7.736, 5.746], [11.848, 7.353, 3.519], [1.27, 7.892, 1.198], [4.195, 1.36, 2.376], [2.222, 8.677, 3.532], [1.718, 3.583, 10.953], [5.763, 8.784, 4.795], [0.549, 9.744, 9.744], [8.879, 8.952, 7.26], [10.104, 7.46, 0.716], [1.143, 10.438, 5.265], [7.38, 6.837, 5.615], [4.293, 3.672, 5.593], [4.794, 6.332, 5.476], [1.943, 4.108, 8.144], [2.969, 10.719, 9.396], [10.006, 4.745, 1.233], [11.294, 9.42, 7.33], [11.576, 5.38, 5.202], [3.65, 1.36, 4.969], [4.037, 5.305, 7.657], [10.454, 7.54, 5.914], [1.755, 10.855, 11.784], [6.462, 4.686, 6.731], [0.218, 1.076, 4.525], [11.335, 2.9, 0.035], [9.988, 1.03, 2.959], [9.171, 4.89, 6.29], [4.234, 2.315, 11.767], [9.755, 10.134, 9.303], [0.794, 1.194, 10.648], [10.251, 3.007, 4.828], [2.299, 6.102, 2.871], [7.252, 10.215, 8.828]], "P": [[11.309, 6.472, 9.929], [0.54, 2.725, 10.771], [7.354, 5.544, 3.048], [10.13, 9.039, 6.315], [7.704, 2.93, 10.006], [3.116, 4.926, 8.848], [4.665, 2.149, 5.919], [8.586, 10.32, 8.219]], "Si": [[4.952, 3.321, 10.739], [2.308, 5.113, 1.553], [7.123, 4.565, 0.277], [4.905, 4.973, 6.356], [11.771, 6.968, 5.112], [11.355, 3.896, 1.347], [1.043, 0.391, 0.228], [0.792, 11.484, 4.032], [1.994, 9.034, 5.092], [5.991, 7.212, 4.826], [1.456, 7.493, 2.732], [10.96, 2.017, 3.763], [1.938, 7.291, 11.672], [10.473, 11.588, 2.066], [11.106, 9.321, 8.981], [2.056, 9.992, 10.422], [9.576, 6.06, 0.327], [7.683, 5.237, 5.828], [3.367, 2.225, 1.262], [4.868, 10.068, 5.284], [10.573, 4.233, 5.805], [3.735, 0.425, 3.606], [0.332, 4.099, 8.337]], "Sr": [[9.636, 8.604, 2.697], [2.986, 11.559, 7.336], [6.687, 0.701, 7.855]]}}, "structure_relaxed_by_dft": {"cubic_cell_side_angstrom": 11.873, "positions_angstrom": {"O": [[11.491, 0.31, 0.911], [0.726, 4.907, 1.264], [10.298, 5.648, 10.68], [4.236, 1.829, 7.337], [8.9, 11.514, 7.372], [8.619, 6.348, 2.872], [8.342, 1.556, 9.709], [0.599, 6.82, 10.844], [2.596, 8.549, 10.921], [3.105, 3.759, 1.815], [2.847, 6.063, 0.323], [7.454, 4.636, 4.315], [11.671, 3.043, 9.435], [2.001, 1.439, 1.045], [11.61, 3.014, 2.661], [6.93, 4.61, 1.946], [10.741, 7.726, 9.312], [2.672, 6.127, 9.526], [2.224, 11.8, 3.363], [5.63, 4.596, 11.541], [10.064, 9.843, 5.085], [5.247, 10.97, 6.538], [7.806, 3.175, 11.674], [6.102, 1.874, 5.633], [3.404, 9.385, 5.771], [11.626, 10.81, 3.027], [9.353, 10.643, 1.633], [6.192, 6.582, 3.327], [3.921, 3.875, 9.635], [8.006, 5.89, 0.004], [4.628, 10.99, 3.943], [8.031, 4.108, 9.344], [11.464, 3.651, 7.016], [6.11, 2.538, 9.93], [11.786, 5.629, 8.732], [1.198, 7.757, 5.744], [11.848, 7.377, 3.509], [1.266, 7.907, 1.185], [4.199, 1.377, 2.397], [2.201, 8.707, 3.528], [1.704, 3.599, 10.955], [5.767, 8.797, 4.824], [0.526, 9.732, 9.774], [8.88, 8.992, 7.238], [10.137, 7.464, 0.696], [1.141, 10.462, 5.278], [7.394, 6.844, 5.642], [4.303, 3.668, 5.593], [4.809, 6.329, 5.485], [1.953, 4.093, 8.152], [2.937, 10.743, 9.383], [10.009, 4.748, 1.242], [11.298, 9.41, 7.35], [11.577, 5.401, 5.194], [3.657, 1.357, 4.991], [4.046, 5.276, 7.668], [10.448, 7.557, 5.91], [1.744, 10.876, 11.784], [6.475, 4.68, 6.745], [0.203, 1.082, 4.531], [11.337, 2.924, 0.015], [9.979, 1.02, 2.971], [9.192, 4.896, 6.303], [4.256, 2.334, 11.792], [9.744, 10.112, 9.312], [0.792, 1.211, 10.672], [10.261, 3.023, 4.819], [2.287, 6.125, 2.866], [7.253, 10.23, 8.814]], "P": [[11.328, 6.466, 9.943], [0.529, 2.739, 10.778], [7.379, 5.572, 3.064], [10.145, 9.056, 6.317], [7.739, 2.857, 10.068], [3.119, 4.921, 8.852], [4.679, 2.15, 5.926], [8.592, 10.339, 8.226]], "Si": [[4.961, 3.34, 10.75], [2.301, 5.129, 1.55], [7.127, 4.583, 0.289], [4.917, 4.968, 6.363], [11.768, 6.991, 5.104], [11.362, 3.897, 1.346], [1.053, 0.404, 0.236], [0.785, 11.505, 4.043], [1.987, 9.053, 5.094], [6.006, 7.226, 4.853], [1.445, 7.519, 2.722], [10.957, 2.014, 3.761], [1.938, 7.306, 11.672], [10.483, 11.607, 2.061], [11.103, 9.307, 9.002], [2.043, 10.005, 10.424], [9.597, 6.06, 0.325], [7.7, 5.243, 5.851], [3.384, 2.24, 1.273], [4.867, 10.082, 5.301], [10.591, 4.243, 5.802], [3.737, 0.429, 3.62], [0.338, 4.099, 8.337]], "Sr": [[9.643, 8.624, 2.662], [2.98, 11.599, 7.323], [6.7, 0.702, 7.87]]}}, "run_times": ["melt and quench on the learned potential PET-MAD-S 1.6 (with VASP's single points, to correct its pressure), 6 runs (98 to 103 atoms): 5,105 to 10,872 s each on 4 vCPUs (AMD EPYC).", "r²SCAN+rVV10 relaxation in VASP, 6 runs (98 to 103 atoms): 300 to 1,585 s each on 16 vCPUs (AMD EPYC).", "r²SCAN response to a field in VASP, 4 runs (98 to 103 atoms): 832 to 1,984 s each on 16 vCPUs (AMD EPYC, Intel Xeon).", "r²SCAN+rVV10 force constants in VASP, 4 runs (98 to 103 atoms): 530 to 1,052 s each on 16 vCPUs (AMD EPYC, Intel Xeon).", "r²SCAN+rVV10 elastic constants in VASP, 6 runs (98 to 103 atoms): 644 to 1,401 s each on 16 vCPUs (AMD EPYC, Intel Xeon).", "HSE06 levels in VASP, 4 runs (98 to 103 atoms): 142 to 163 s each on 16 vCPUs (AMD EPYC, Intel Xeon).", "r²SCAN optical spectrum in VASP, 4 runs (98 to 103 atoms): 358 to 668 s each on 16 vCPUs (AMD EPYC, Intel Xeon).", "r²SCAN response to a field in VASP (again, by damped steps, as the Born charges had missed their sum rule) (103 atoms): 1,813 s on 16 vCPUs (AMD EPYC)."]}